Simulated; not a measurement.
{"formula": "PbTiO3", "space_group": "P4mm", "property": "a dopant's or impurity's charge states, levels and formation energy", "of": {"defect": "Cl on O's site", "site": ["O", "1b", 0.5, 0.5, 0.8398]}, "series": ["Guests on O's site in PbTiO3 (P4mm)", "Cl on O's site in different crystals"], "results": {"r²SCAN": {"method": {"name": "r²SCAN supercell at one k-point, searched from several starting structures in PBEsol, corrected for its size, and set against HSE06's band edges, with the energies of the states that are stable or nearly so from a larger supercell of 115 atoms", "program": "VASP 6.6.1 for the supercells and the alignment of the band edges, and our DFT code for the host's permittivities, gap in HSE06 and competing phases, with our own scripts for the search, the relaxations and the size correction", "known_error": "As it's run here, 16 levels of single donors were 0.12 eV from measured ones on average, or 39% of their mean depth. It gave no value for 4 more, which may be the harder ones. The tests of the method as it's run here weren't blind: the calculation, and our rules for which values count, were refined after results on those cases had been seen, though nothing was fitted to them. With earlier builds and no larger supercell, a blind test missed our pass mark on 20 donors, whose depths were 0.15 eV from measured ones on average (75% of the mean depth). Formation energies were checked only for 8 interstitial 3d metals in Si, and were 0.43 eV (16%) from measured ones on average, and mostly too low.", "formation_energies": "They are VASP's, all lowered by 0.08 eV, which is our DFT code's difference from it on single points at a charge of +1, each with its own elements. That is because VASP's PAW files here are lighter."}, "values": {"host_band_gap_in_HSE06_eV": 3.06, "stable_charges": [1, 0], "further_charges_may_be_stable": true, "transition_levels": [{"charges": "+1/0", "rests_on": "the carrier's orbital in the distorted cell without it, which avoids self-interaction", "above_valence_band_eV": 2.58, "below_conduction_band_eV": 0.48, "kind": "electron localised at the defect"}], "formation_energy_with_fermi_level_at_valence_band_top_eV": {"+1": 0.3, "0": 2.88}, "formation_energy_with_fermi_level_in_mid_gap_eV": 1.83, "growth_for_these_energies": {"chemical_potentials_from_elements_at_0_K_eV": {"Cl": 0.0, "O": 0.0}}, "unpaired_electrons": {"+1": 0, "0": 1}, "capture_of_a_carrier": {"charge_before": 0, "captures": "hole", "zero_phonon_line_eV": 2.58, "relaxation_energy_eV": 0.69, "mean_phonon_energy_meV": 84, "huang_rhys_factor": 8.2, "classical_barrier_to_nonradiative_capture_eV": 1.3, "emission_peak_if_radiative_eV": 1.89, "emission_width_at_300_K_eV": 0.59}}, "bader_charges": {"method": "Bader's partition of r²SCAN's density in our DFT code, on VASP's structures and spins, in units of e. They are usually much smaller than formal charges.", "by_the_cell's_charge": {"+1": {"guest": -0.7, "atom_that_it_replaces": -1.18, "nearest_neighbours": [{"element": "Pb", "count": 4, "mean_charge": 1.43, "in_the_perfect_crystal": 1.43}, {"element": "Ti", "count": 2, "mean_charge": 2.3, "in_the_perfect_crystal": 2.28}]}}}, "second_code": {"method": "Our DFT code repeated the stable states in r²SCAN as single points on VASP's structures and spins, with its own PAW files and its own energies of the elements. It then searched each for a lower electronic state, with the spin free and the atoms held. The structures, the band edges, any change in a larger supercell and any hydrogen-like estimate are taken from the first calculation, so those aren't checked. For a localised carrier only the closed shell at its structure was repeated, since its energy is taken from that.", "levels_above_valence_band": {"(+1/0)": {"VASP_eV": 2.58, "dft_eV": 2.59, "difference_as_percent_of_the_gap": 0.4}}, "formation_energy_from_the_elements_in_mid_gap": {"VASP_eV": 1.91, "dft_eV": 1.83, "difference_as_percent": -4.2}, "search_by_charge": {"+1": "It found no state more than 0.05 eV lower."}}}, "HSE06": {"method": {"name": "HSE06 supercell at one k-point, with the atoms relaxed from where r²SCAN left them after a search in PBEsol, and corrected for its size, with r²SCAN's changes of energy in a larger supercell of 115 atoms", "program": "Our DFT code, after the semilocal runs in VASP 6.6.1, with our own scripts for the search, the relaxations and the size correction", "known_error": "As it's run here, 19 levels of single donors were 0.10 eV from measured ones on average, or 32% of their mean depth. It gave no value for 1 more, which may be the harder ones. The tests of the method as it's run here weren't blind: the calculation, and our rules for which values count, were refined after results on those cases had been seen, though nothing was fitted to them. With an earlier build of VASP, no larger supercell and the atoms held, a blind test missed our pass mark on 20 donors, whose depths were 0.13 eV from measured ones on average (59% of the mean depth)."}, "values": {"host_band_gap_eV": 3.12, "stable_charges": [1, 0], "further_charges_may_be_stable": true, "transition_levels": [{"charges": "+1/0", "above_valence_band_eV": 2.34, "below_conduction_band_eV": 0.78}], "capture_of_a_carrier": {"charge_before": 0, "captures": "hole", "zero_phonon_line_eV": 2.34, "relaxation_energy_eV": 0.9, "mean_phonon_energy_meV": 83, "huang_rhys_factor": 10.8, "classical_barrier_to_nonradiative_capture_eV": 0.57, "emission_peak_if_radiative_eV": 1.44, "emission_width_at_300_K_eV": 0.67}}}, "DD-RSH-CAM": {"method": {"name": "DD-RSH-CAM supercell at one k-point, with the atoms relaxed from where r²SCAN left them after a search in PBEsol, and corrected for its size, with r²SCAN's changes of energy in a larger supercell of 115 atoms", "program": "Our DFT code, after the semilocal runs in VASP 6.6.1, with our own scripts for the search, the relaxations and the size correction", "known_error": "As it's run here, 20 levels of single donors were 0.15 eV from measured ones on average, or 50% of their mean depth, and mostly too deep. The tests of the method as it's run here weren't blind: the calculation, and our rules for which values count, were refined after results on those cases had been seen, though nothing was fitted to them. With an earlier build of VASP, no larger supercell and the atoms held, a blind test missed our pass mark on 17 donors, whose depths were 0.19 eV from measured ones on average (79% of the mean depth)."}, "values": {"host_band_gap_eV": 3.86, "stable_charges": [1, 0], "further_charges_may_be_stable": true, "transition_levels": [{"charges": "+1/0", "above_valence_band_eV": 2.35, "below_conduction_band_eV": 1.51}], "capture_of_a_carrier": {"charge_before": 0, "captures": "hole", "zero_phonon_line_eV": 2.35, "relaxation_energy_eV": 0.99, "mean_phonon_energy_meV": 84, "huang_rhys_factor": 11.8, "classical_barrier_to_nonradiative_capture_eV": 0.47, "emission_peak_if_radiative_eV": 1.36, "emission_width_at_300_K_eV": 0.7}}}}, "agreement": "The functionals r²SCAN, HSE06 and DD-RSH-CAM agree that this defect can turn positive (a donor level), and that it is stable at a charge of +1 and 0. A level counts here however deep it is, and needn't dope the crystal. Further charges may be stable in each. The one level that can be compared is (+1/0): r²SCAN, HSE06 and DD-RSH-CAM put it 84%, 75% and 61% of the way up their gaps, and differ by 23% of the gap. These results aren't independent: the hybrids start from r²SCAN's structures and spins, or from each other's, and try no other charge, and r²SCAN takes HSE06's band edges.", "formation_energy_from_the_elements_in_mid_gap": {"about": "The guest comes from its element at 0 K, and any atom that it replaces returns to its own, so no compound limits their chemical potentials. The Fermi level is in the middle of HSE06's gap, and each method has its own lowest charge there. The elements have r²SCAN's structures and magnetic orders in each method, but for weak moments and moves worth under 0.05 eV, and any change that r²SCAN found in a larger supercell is added in each. Unless it's noted otherwise, the r²SCAN and rev-vdW-DF2 values are VASP's, shifted by our DFT code's difference from it on single points in r²SCAN. The HSE06 value comes from the same code and supercells as its levels, with no dispersion forces. The rev-vdW-DF2 value comes from single points in VASP on r²SCAN's structures and spins, at each charge within 0.5 eV of the lowest in r²SCAN. HSE06's and rev-vdW-DF2's formation energies haven't been checked against measurements.", "r²SCAN": {"program": "VASP, shifted towards our DFT code", "charge": 1, "energy_eV": 1.83}, "HSE06": {"program": "our DFT code", "charge": 1, "energy_eV": 1.82, "by_charge_with_fermi_level_at_valence_band_top_eV": {"+1": 0.26, "0": 2.6}}, "rev-vdW-DF2": {"program": "VASP, shifted towards our DFT code", "charge": 1, "energy_eV": 1.87}, "agreement": {"on_the_sign": "they agree", "spread_eV": 0.05, "spread_as_percent_of_the_mean_size": 3}}, "explaining_quantities": {"about": "These are for the first supercell, and the charges that came out stable, except those whose energy is only an estimate. Each functional relaxes from the last one's structure, and stops once it's predicted to gain under 8 meV more (16 in r²SCAN, after its first step), so distances may be a few hundredths of an Å off its own minimum, or still the last one's. One k-point can split bonds that should be equal, by as much as 6% for a soft centre in a narrow gap, and so a splitting of that size doesn't show a real distortion. A guest's move off its site may be false too. Orbitals are Kohn–Sham ones at the supercell's one k-point, which misses the band edges, and count from that functional's own valence-band top with no correction for the cell's charge, so they aren't transition levels. The nearest atoms needn't all be bonded.", "host_band_edges_on_r²SCAN's_structure_with_the_mean_potentials_aligned": {"r²SCAN": {"valence_band_top_eV": 0.0, "conduction_band_bottom_eV": 2.14}, "HSE06": {"valence_band_top_eV": -0.37, "conduction_band_bottom_eV": 2.69}}, "host_static_permittivity_in_r²SCAN_principal_values": [16.8, 52.2, 52.2], "r²SCAN": {"moments_and_shares": "within VASP's atomic spheres", "nearest_atoms_of_the_replaced_atom_Å": {"Ti": [1.76]}, "by_charge": {"+1": {"no_atom_moved_in_this_functional": true, "nearest_atoms_Å": {"Ti": [2.41, 2.84], "Pb": [2.9, 2.91, 2.91, 2.93]}, "guest_off_its_site_Å": 0.07, "largest_move_of_a_host_atom_Å": 0.71, "the_cell's_moment_μB": 0, "highest_filled_orbital": {"eV": -0.46, "percent_on_the_guest": 3}, "lowest_empty_orbital": {"eV": 2.08, "percent_on_the_guest": 0}}, "0": {"nearest_atoms_Å": {"Ti": [2.39, 2.79], "Pb": [2.9, 2.9, 2.9, 2.92]}, "guest_off_its_site_Å": 0.01, "largest_move_of_a_host_atom_Å": 0.64, "percent_of_the_trapped_carrier_on_the_guest": 1}}}, "HSE06": {"moments_and_shares": "Hirshfeld's and Voronoi's, in our DFT code", "nearest_atoms_of_the_replaced_atom_Å": {"Ti": [1.72]}, "by_charge": {"+1": {"nearest_atoms_Å": {"Ti": [2.4, 2.83], "Pb": [2.91, 2.92, 2.92, 2.94]}, "guest_off_its_site_Å": 0.02, "largest_move_of_a_host_atom_Å": 0.7, "the_cell's_moment_μB": 0, "highest_filled_orbital": {"eV": -0.45, "percent_on_the_guest": 4}, "lowest_empty_orbital": {"eV": 3.08, "percent_on_the_guest": 0}}, "0": {"nearest_atoms_Å": {"Ti": [2.38, 2.79], "Pb": [2.91, 2.91, 2.91, 2.92]}, "guest_off_its_site_Å": 0.04, "largest_move_of_a_host_atom_Å": 0.63, "the_cell's_moment_μB": 1, "moment_on_the_guest_μB": 0.03, "highest_filled_orbital": {"eV": 1.5, "percent_on_the_guest": 3}, "lowest_empty_orbital": {"eV": 3.18, "percent_on_the_guest": 0}}}}, "DD-RSH-CAM": {"moments_and_shares": "Hirshfeld's and Voronoi's, in our DFT code", "nearest_atoms_of_the_replaced_atom_Å": {"Ti": [1.71]}, "by_charge": {"+1": {"nearest_atoms_Å": {"Ti": [2.4, 2.84], "Pb": [2.92, 2.93, 2.93, 2.95]}, "guest_off_its_site_Å": 0.02, "largest_move_of_a_host_atom_Å": 0.7, "the_cell's_moment_μB": 0, "highest_filled_orbital": {"eV": -0.41, "percent_on_the_guest": 5}, "lowest_empty_orbital": {"eV": 3.81, "percent_on_the_guest": 0}}, "0": {"nearest_atoms_Å": {"Ti": [2.36, 2.8], "Pb": [2.91, 2.91, 2.92, 2.93]}, "guest_off_its_site_Å": 0.03, "largest_move_of_a_host_atom_Å": 0.63, "the_cell's_moment_μB": 1, "moment_on_the_guest_μB": 0.03, "highest_filled_orbital": {"eV": 0.79, "percent_on_the_guest": 3}, "lowest_empty_orbital": {"eV": 3.93, "percent_on_the_guest": 0}}}}}, "structure": {"host": {"relaxed_in": "r²SCAN", "relaxed_by": "our DFT code", "cell": {"a": 3.842, "c": 4.483}, "sites": [["Pb", "1a", 0, 0, 0], ["Ti", "1b", 0.5, 0.5, 0.4515], ["O", "1b", 0.5, 0.5, 0.8398], ["O", "2c", 0.5, 0, 0.3487]], "starting_structure": "a measured one from the Crystallography Open Database"}, "defect_in_r²SCAN": {"supercell_vectors_Å": [[7.685, -3.842, 4.483], [3.842, 7.685, -4.483], [-3.842, 7.685, 4.483]], "the_16_nearest_atoms_from_the_guest_by_charge_Å": {"+1": [["Ti", -0.02, 0.0, -2.41], ["Ti", -0.02, -0.02, 2.84], ["Pb", 1.95, -2.01, 0.75], ["Pb", 1.99, 1.98, 0.78], ["Pb", -2.02, 1.96, 0.76], ["Pb", -2.02, -1.98, 0.76], ["O", 1.92, 0.0, -2.33], ["O", -0.02, 1.93, -2.33], ["O", -0.01, -1.93, -2.33], ["O", -1.94, -0.01, -2.33], ["O", 1.91, -0.01, 2.39], ["O", -1.93, -0.01, 2.38], ["O", -0.01, 1.91, 2.4], ["O", -0.01, -1.93, 2.39], ["O", -0.02, 3.75, 0.02], ["O", -0.01, -3.77, 0.0]], "0": [["Ti", -0.02, 0.01, -2.39], ["Ti", -0.01, -0.02, 2.79], ["Pb", 1.97, -2.02, 0.69], ["Pb", -2.02, 1.96, 0.7], ["Pb", 1.99, 1.99, 0.72], ["Pb", -2.02, -1.98, 0.7], ["O", 1.91, -0.01, 2.34], ["O", -1.93, -0.02, 2.34], ["O", 0.0, 1.91, 2.36], ["O", 0.0, -1.93, 2.35], ["O", 1.94, 0.0, -2.36], ["O", -1.96, 0.0, -2.37], ["O", -0.01, -2.02, -2.37], ["O", -0.02, 2.03, -2.38], ["O", -0.02, 3.78, 0.01], ["O", 3.78, 0.01, -0.05]]}}}, "notes": {"on all the methods": ["Charges from +1 to −1 were calculated, in a supercell of 60 atoms whose images lie 9.7 Å apart. There, at one mean-value k-point, away from Γ, VASP relaxed 23 defect structures with PBEsol, and then, with r²SCAN, the best at each charge that the defect held. A relaxation stops, often at its first step in the second functional, once it is predicted to gain under 4 meV more in the first or 8 meV in the second (16 after its first step), and that gain is counted. One that runs out of steps may have up to 50 meV left. The size correction (after Kumagai and Oba) uses a static permittivity of 17 to 52 by axis. Of the structures in PBEsol, 4 began from random distortions on the reported site, at a charge of +1. Where PBEsol left other forms near the best there, the lowest few were relaxed in r²SCAN too. That stage found no clearly lower state that is counted. Each of two sites of O had its own search through the charges. The numbers here are for the site O1, on which the defect costs least in r²SCAN, to within 0.05 eV, at a charge of 0.", "At a charge of −1 the extra electrons spread widely from each of the search's usual starting structures that settled in PBEsol, whose conduction band lies too low. So three distorted starting structures were relaxed again at a k-point where that band lies 0.40 eV higher. None gave a settled structure with those electrons localised in the gap. A DX centre isn't ruled out.", "The levels on the other site are only for information, and are from r²SCAN's energies in the first supercell, counted from HSE06's valence-band top. On O2 it costs 1.20 eV more in mid-gap, and has (+1/0) shallow, about 0.011 eV from the conduction-band bottom by a hydrogen-like model.", "Only the nearest neighbours are listed, so longer bonds may be left out.", "An element's sites are numbered in the order in which the structure lists them.", "Every value leaves out spin–orbit coupling, which in r²SCAN narrows the host's gap by 0.02 eV (1%).", "The host was relaxed with its symmetry kept. On a coarser k-mesh that both codes took, VASP's gap with the supercell's PAW files differs from our DFT code's in HSE06 by −0.065 eV (−2.1%), and in DD-RSH-CAM by −0.062 eV (−1.7%). The conduction-band bottom is set by our DFT code's gap, so depths below it from VASP's cells would change by as much against VASP's own.", "DD-RSH-CAM's share of exact exchange comes from the electronic permittivity in r²SCAN, and wasn't made self-consistent. Fitted to the screening in the random-phase approximation on r²SCAN's bands, its inverse range is 1.40 Å⁻¹.", "The search can still miss a lower structure. In 91 settled defects of a random sample, twelve further random starting structures at each charge that they held lowered the least energy at some Fermi level by over 0.1 eV in 11, in r²SCAN's first supercell. The median of those falls was 0.4 eV (17% of the gap), and the largest 1.9 eV. Counting unstable charges too, 27 of 424 states fell by over 0.1 eV. This record's values include no such further random structures.", "To scale any error here, 0.1 eV is 3.3% of this crystal's gap in HSE06. The tests and other runs of ours that the methods' notes cite mostly used earlier builds of the programs."], "on r²SCAN": ["Aligned by the mean electrostatic potential, HSE06's valence-band top lies 0.37 eV below r²SCAN's, and its conduction-band bottom 0.55 eV above r²SCAN's, whose gap is 2.14 eV with the supercell's settings. Unless it is said below, a deep level stays put while those edges move, so its depth changes by that edge's shift.", "With r²SCAN, VASP also relaxed the states that are stable or nearly so in a larger supercell, of 115 atoms whose images lie 12.2 Å apart, and corrected them likewise. That changed their energies by +0.01 eV at +1 and −0.04 eV at 0 with the electron trapped. The results include those changes, while the structures and the relaxation that follows a capture are the first cell's. Any other charge takes the change of the nearest one that was repeated without a trapped carrier. Counting from the valence-band top, the first cell alone gave (+1/0) at 2.62 eV.", "At the level (+1/0) the electron is localised on a single Ti (one with 1 Cl and 5 O neighbours). Its energy is taken from the orbital that it fills, in the distorted cell with that orbital empty, since r²SCAN would spread it out, and moves with the conduction-band bottom from r²SCAN to HSE06. It isn't known whether the defect can turn negative, since no starting structure put a second electron into the first one's distortion.", "At a charge of +1, it has 2 Ti at 2.41 to 2.84 Å and 4 Pb at 2.91 Å, where O had 2 Ti at 1.74 to 2.74 Å and 4 Pb at 2.81 Å, and one Ti atom has moved 0.7 Å away from the defect's site. At a charge of 0 the defect has the localised electron. 80% of its orbital is on one Ti. The Ti's 5 bonds to O, of 1.93 to 1.96 Å, lengthen by between 0.02 and 0.10 Å, and its bond to Cl, of 2.41 Å, shortens by 0.02 Å.", "At a charge of 0 the defect can capture a hole from the valence-band top, which frees 2.58 eV. The atoms then move, by 2.1 amu^½ Å in mass-weighted distance, and give 0.69 eV to phonons, so the emission peaks at 1.89 eV. Of that relaxation, 0.27 eV is the correction for the cell's size, mostly for the ions' polarisation beyond it. The motion and its forces are only those within the cell. By the forces that set off that motion, the phonons' mean energy is 84 meV, and so the Huang–Rhys factor is 8.2. That makes the band 0.57 eV wide at half its height in the cold, and 0.59 eV at 300 K. The two states' parabolas cross 1.3 eV up, which is the classical barrier to capture without light. Any error in HSE06's gap passes into these energies. Stiff modes rule the phonons' mean energy, so the Huang–Rhys factor is a lower bound. In our tests of an earlier version of this method in GaN, emission peaks were 0.15 to 0.9 eV too low, or 4 to 26% of its gap.", "In such a compound of Pb and Ti, HSE06's gap may be too wide as well as too narrow, and the levels' depths err with it. The edges' error also passes into the formation energies of charged states, and of those with a shallow or localised carrier.", "The formation energies count from the elements at 0 K, and not from a real growth, since a compound that limits that is held out so that predictions can be checked on it. So they don't tell how readily the defect forms, and may be below zero."], "on HSE06": ["Our DFT code then relaxed the perfect cell and two of the defect's structures in HSE06, on the same lattice. The perfect cell's atoms moved by up to 0.04 Å, which gained 0.22 eV, and the defect's structures were given the same moves beforehand. The valence-band top and the gap of 3.12 eV are HSE06's by our DFT code for the crystal's own cell, whose atoms were relaxed likewise, but on a k-mesh and with its symmetry kept. That widened the gap by 0.06 eV.", "At each structure's end our DFT code searched for a lower electronic state, with the net spin free. The atoms were held in that search, so it can miss a state that is lower only once they have moved. For the states that count it found none more than 0.03 eV lower.", "With r²SCAN, VASP also relaxed the states that are stable or nearly so in a larger supercell, of 115 atoms whose images lie 12.2 Å apart, and corrected them likewise. That changed their energies by +0.01 eV at +1 and −0.04 eV at 0. HSE06 wasn't run in that cell, and its energies at those charges are given the same changes. Any other charge takes the change of the nearest one that was repeated without a trapped carrier. Where its own electron is spread and not trapped, that state takes the change of the one without it.", "As the Fermi level rises through the gap, the defect's charge goes from +1 to 0. (+1/0) lies 2.34 eV above the valence-band top and 0.78 eV below the conduction-band bottom. No negative state was found to be stable in the gap (but no starting structure put a second electron into the first one's distortion).", "Counting from the valence-band top, the study from r²SCAN's energies, in HSE06's gap of 3.06 eV on r²SCAN's structure, has (+1/0) at 2.58 eV. That study's energy at a charge of 0 isn't plain r²SCAN's, whose self-interaction tends to spread a carrier. The trapped electron's energy is taken from its orbital, as calculated in the same structure without that carrier.", "At a charge of +1, it has 2 Ti at 2.40 to 2.83 Å and 3 Pb at 2.92 Å, where O had 2 Ti at 1.70 to 2.78 Å and 3 Pb at 2.83 Å. At a charge of 0, with one unpaired electron and 81% of the atoms' spin on one Ti, it has 2 Ti at 2.38 to 2.79 Å, where O had 2 Ti at 1.70 to 2.78 Å.", "The defect's own relaxation in HSE06 gained 0.03 eV at +1 and 0.02 eV at 0. With self-interaction taken out, the study in r²SCAN traps an electron 0.48 eV from the conduction-band bottom, at a charge of 0. Methods can differ by half an eV or more on such a carrier, even on one structure.", "At a charge of 0 the defect can capture a hole from the valence-band top, which frees 2.34 eV. The atoms then move, by 2.1 amu^½ Å in mass-weighted distance, and give 0.90 eV to phonons, so the emission peaks at 1.44 eV. Of that relaxation, 0.30 eV is the correction for the cell's size, mostly for the ions' polarisation beyond it. The motion and its forces are only those within the cell. By the forces that set off that motion, the phonons' mean energy is 83 meV, and so the Huang–Rhys factor is 11. That makes the band 0.65 eV wide at half its height in the cold, and 0.67 eV at 300 K. The two states' parabolas cross 0.57 eV up, which is the classical barrier to capture without light. Any error in HSE06's gap passes into these energies. Stiff modes rule the phonons' mean energy, so the Huang–Rhys factor is a lower bound. This hybrid's light, as it's calculated here, wasn't checked against measurement.", "In such a compound of Pb and Ti, HSE06's gap may be too wide as well as too narrow, and the levels' depths err with it."], "on DD-RSH-CAM": ["Our DFT code then relaxed the perfect cell and two of the defect's structures in DD-RSH-CAM, on the same lattice. The perfect cell's atoms moved by up to 0.05 Å, which gained 0.43 eV, and the defect's structures were given the same moves beforehand. The valence-band top and the gap of 3.86 eV are DD-RSH-CAM's by our DFT code for the crystal's own cell, whose atoms were relaxed likewise, but on a k-mesh and with its symmetry kept. That widened the gap by 0.10 eV. DD-RSH-CAM's share of exact exchange falls from 100% at short range to 17% at long range, which is the inverse of the crystal's electronic permittivity, and is half way between at 0.3 Å. Where a band edge is made of d levels whose shell isn't full, DD-RSH-CAM's gap can be far too wide: by 1 to 3 eV in the monoxides from MnO to NiO (Liu et al., 2020, J. Phys.: Condens. Matter 32, 015502). In our tests it is 0.7 eV too wide in TiO₂, whose shell is empty, and in LiCoO₂, whose cobalt has no moment, it is 6.5 eV where HSE06 gives 4.2.", "At each structure's end our DFT code searched for a lower electronic state, with the net spin free. The atoms were held in that search, so it can miss a state that is lower only once they have moved. For the states that count it found none more than 0.03 eV lower.", "With r²SCAN, VASP also relaxed the states that are stable or nearly so in a larger supercell, of 115 atoms whose images lie 12.2 Å apart, and corrected them likewise. That changed their energies by +0.01 eV at +1 and −0.04 eV at 0. DD-RSH-CAM wasn't run in that cell, and its energies at those charges are given the same changes. Any other charge takes the change of the nearest one that was repeated without a trapped carrier. Where its own electron is spread and not trapped, that state takes the change of the one without it.", "As the Fermi level rises through the gap, the defect's charge goes from +1 to 0. (+1/0) lies 2.35 eV above the valence-band top and 1.51 eV below the conduction-band bottom. No negative state was found to be stable in the gap (but no starting structure put a second electron into the first one's distortion).", "Counting from the valence-band top, the study from r²SCAN's energies, in HSE06's gap of 3.1 eV, has (+1/0) at 2.58 eV. That puts (+1/0) 0.48 eV below HSE06's conduction-band bottom. That study's energy at a charge of 0 isn't plain r²SCAN's, whose self-interaction tends to spread a carrier. The trapped electron's energy is taken from its orbital, as calculated in the same structure without that carrier.", "At a charge of +1, it has 2 Ti at 2.40 to 2.84 Å and 2 Pb at 2.92 Å, where O had 2 Ti at 1.69 to 2.80 Å and 2 Pb at 2.84 Å, and one Ti atom has moved 0.7 Å away from the defect's site. At a charge of 0, with one unpaired electron and 83% of the atoms' spin on one Ti, it has 2 Ti at 2.36 to 2.80 Å, where O had 2 Ti at 1.69 to 2.80 Å.", "The defect's own relaxation in DD-RSH-CAM gained 0.05 eV at +1 and 0.04 eV at 0. With self-interaction taken out, the study in r²SCAN traps an electron 0.48 eV from the conduction-band bottom, at a charge of 0. Methods can differ by half an eV or more on such a carrier, even on one structure.", "At a charge of 0 the defect can capture a hole from the valence-band top, which frees 2.35 eV. The atoms then move, by 2.2 amu^½ Å in mass-weighted distance, and give 0.99 eV to phonons, so the emission peaks at 1.36 eV. Of that relaxation, 0.32 eV is the correction for the cell's size, mostly for the ions' polarisation beyond it. The motion and its forces are only those within the cell. By the forces that set off that motion, the phonons' mean energy is 84 meV, and so the Huang–Rhys factor is 12. That makes the band 0.68 eV wide at half its height in the cold, and 0.70 eV at 300 K. The two states' parabolas cross 0.47 eV up, which is the classical barrier to capture without light. Any error in DD-RSH-CAM's gap passes into these energies. Stiff modes rule the phonons' mean energy, so the Huang–Rhys factor is a lower bound. This hybrid's light, as it's calculated here, wasn't checked against measurement."]}, "run_times": ["HSE06 single point, with a search for lower states, in our DFT code, 2 runs (60 atoms): 108 to 396 s each on 8 vCPUs (AMD EPYC, Intel Xeon).", "HSE06 relaxation, with a search for lower states, in our DFT code, 3 runs (60 atoms): 192 to 963 s each on 8 vCPUs (AMD EPYC, Intel Xeon).", "HSE06 band edges of the host in our DFT code (5 atoms): 8 s on 16 vCPUs (AMD EPYC).", "HSE06 relaxation of the host's own cell in our DFT code (5 atoms): 46 s on 8 vCPUs (Intel Xeon).", "HSE06 band edges of the host in our DFT code (5 atoms): 23 s on 8 vCPUs (Intel Xeon).", "DD-RSH-CAM single point, with a search for lower states, in our DFT code, 2 runs (60 atoms): 226 to 433 s each on 8 vCPUs (AMD EPYC, Intel Xeon).", "DD-RSH-CAM relaxation, with a search for lower states, in our DFT code, 3 runs (60 atoms): 430 to 1,326 s each on 8 vCPUs (AMD EPYC, Intel Xeon).", "DD-RSH-CAM band edges of the host in our DFT code (5 atoms): 13 s on 16 vCPUs (AMD EPYC).", "DD-RSH-CAM relaxation of the host's own cell in our DFT code (5 atoms): 74 s on 8 vCPUs (Intel Xeon).", "DD-RSH-CAM band edges of the host in our DFT code (5 atoms): 29 s on 8 vCPUs (AMD EPYC).", "HSE06 single point of a reference in our DFT code, 2 runs (2 atoms): 6 to 10 s each on 8 vCPUs (AMD EPYC).", "r²SCAN single point, with a search for lower states, in our DFT code, 3 runs (60 atoms): 54 to 57 s each on 8 vCPUs (AMD EPYC, Intel Xeon).", "r²SCAN single point of a reference in our DFT code, 2 runs (2 atoms): 4 to 9 s each on 8 vCPUs (AMD EPYC)."]}